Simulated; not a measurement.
{"formula": "CaZn11Al", "space_group": "C2/m", "property": "optical response and colour of a metal", "method": {"name": "r²SCAN", "program": "dft", "known_error": "In our tests on 21 metals, its reflectance near 633 nm missed the measured one by 4 percentage points in the median, but by 19 to 28 in copper, TiN and AuAl₂, and in an earlier test by 38 in VN."}, "notes": ["The spectrum is that of independent particles, without local fields or spin–orbit coupling. The free electrons' damping isn't calculated, but taken as 0.1 eV. The transitions between bands are smeared by 0.1 eV, and their lifetimes, which would smooth peaks and dips, are left out.", "A reflectance is a flat surface's at normal incidence, and the colour is that of its mirror reflection in daylight. They and ε are means over polarisations. The film is free-standing and has that mean ε, and the sunlight is AM1.5G. The sphere is far smaller than the wavelength, and a value for a range is a mean over photon energy.", "The lowest plasmon is taken as the first energy at which ε₁ rises through zero with an ε₂ under 2, or under 5 if that zero is sharp. The strongest peak of energy loss can lie far higher. Over 8 eV ε₁ often grazes zero, so the plasmon can be many eV wide, and another zero could have counted. Its energy hasn't been tested against measurement."], "values": {"unscreened_plasma_energy_of_free_electrons_eV": 5.7, "least_unscreened_plasma_energy_over_polarisations_eV": 4.86, "polarisation_of_plasmon_and_onset": "in the direction in which the crystal conducts best", "lowest_plasmon_eV": 12.21, "interband_onset_eV": null, "reflectance_percent": {"450 nm": 75, "550 nm": 75, "633 nm": 74, "650 nm": 74}, "permittivity_at_633_nm": {"ε1": -22, "ε2": 37}, "interband_ε2": {"0.5 eV": 99, "0.75 eV": 81, "1 eV": 68, "1.25 eV": 53, "1.5 eV": 48, "2 eV": 35, "3 eV": 14, "5 eV": 3.4}, "plasmonic_quality_−ε1/ε2_at_633_nm": 0.58, "colour_CIELAB": {"L*": 89, "a*": -1, "b*": 0, "C*": 1}, "sunlight_absorbed_by_an_opaque_piece_percent": 25, "daylight_through_a_10_nm_film_percent": 11, "width_of_hyperbolic_range_eV": 0.0, "absorption_of_a_small_sphere_in_water_um2_per_um3": {"400 to 700 nm": 7.6, "700 to 1350 nm": 2.6}, "mean_interband_ε2_from_800_to_2500_nm": 67}, "structure": {"cell": {"a": 5.191, "b": 12.452, "c": 6.765, "beta": 112.7}, "sites": [["Ca", "2a", 0, 0, 0], ["Zn", "2c", 0, 0, 0.5], ["Zn", "4e", 0.25, 0.25, 0], ["Zn", "8j", 0.1124, 0.3882, 0.2199], ["Zn", "8j", 0.1764, 0.1779, 0.3541], ["Al", "2d", 0, 0.5, 0.5]], "relaxed_in": "r²SCAN", "starting_structure": "a calculated one from the Alexandria database"}, "ground_state": {"method": "r²SCAN", "program": "dft", "energy_above_hull_meV_per_atom": 45, "magnetic_order": "none"}, "notes_on_the_results": {"notes": ["The free electrons' plasma energy is 5.70 eV (7.0 along a, 5.0 perpendicular to the ab plane and 4.9 along b). The plasmon is given for light polarised in the direction in which the crystal conducts best. With the transitions between bands, the lowest plasmon lies at 12.21 eV, where that polarisation's ε₁ rises through zero and ε₂, with the free electrons' part, is 0.68.", "For light polarised in the direction in which the crystal conducts best, the ε₂ of the transitions between bands is already over 1 at 0.3 eV, the lowest energy that is looked at, so no onset is given. A clear window, in which it stays under 1 just above the plasmon, is looked for only where the plasmon lies under 5 eV.", "At 633 nm, depending on the polarisation, the reflectance runs from 72 to 77%, a contrast of 5 points.", "The absorption of a small sphere of it in water has no strong, clear peak between 0.5 and 5 eV, but rises to 87 μm² per μm³ by 5 eV. The sphere's plasmon needs ε₁ near −3.5 and a small ε₂."]}, "run_times": {"this_property": ["r²SCAN single point with independent-particle optics (13 atoms, 375 k-points, 142 bands, k·p interpolation between the k-points): 63 s on 16 vCPUs (AMD EPYC)."]}}